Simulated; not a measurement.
{"step": "CH3CCHCCH2* → CH2CCHCCH2* + H*", "covered_by": "Al*, 8 in the cell, or 7.4 a nm²", "face": "RuAl(100)", "about": "Part of a network of reactions for the thermal atomic layer deposition of RuAl on itself. The slab was cut from the crystal at rev-vdW-DF2's lattice (a = 2.993 Å), and is 8.8 Å thick, with its lowest 57% of atoms held and Al outermost. In rev-vdW-DF2 it had the lowest surface energy of 8 endings of 5 low-index faces that aren't polar, each in its smallest cell, at chemical potentials midway between those of the film's equilibria with its two neighbouring solids. In rev-vdW-DF2's tests of this slab with Cl, CO and an adatom, a finer k-mesh than the energies' moved an energy of adsorption by up to 0.02 eV (0.9%), a wider cell (where the site was the same) by 0.02 eV (0.9%), and more held layers by 0.02 eV (1.2%), where the percentages are of those energies' mean size.", "method": "Plane-wave PAW DFT in our DFT code. rev-vdW-DF2 made the structures and vibrations, from starts that learned potentials proposed, and r²SCAN+rVV10, optB88-vdW and RPBE are single points on those structures. optB88-vdW is close kin to rev-vdW-DF2, so their agreement shows little. RPBE has no dispersion, so it binds large fragments too weakly, to the slab and to each other. A star marks what is adsorbed. Energies are electronic, with no zero-point energy unless they say so. PET-MAD ran with D3 dispersion. The slab is Al48Ru36, with its lowest 48 atoms held, in a cell of 1.07 nm² by 25 Å, with a dipole correction. Its k-mesh is 2×2 shifted for structures and 3×3 for energies, which are extrapolated from a Gaussian smearing of 0.2 eV. Each energy had a search for lower electronic states. rev-vdW-DF2's also tested for a magnet, and the other methods have spin only where it found one. In a bond or a structure the slab's atoms are marked (s) and the layer's (l), and z is from the slab's highest atom under the layer alone. Atoms count as bonded within 1.22 times the sum of their covalent radii plus 0.1 Å, and hollows of different stacking aren't told apart. Wavenumbers are with the slab held still, so by the reduced mass the stretch of a bond to one of its atoms is too low, by up to about half where that atom is much the lighter. The layer is held still too, so the stretch of a heavy atom's bond to one of its light atoms can be several times too low. The layer serves as the surface. Its atoms stay near their places in the lowest arrangement found in which all touch the slab, and none of the slab's moves by over about 1.8 Å. Each energy is taken against that layer alone. Whatever the equation names is added to the whole layer. Whether such a layer would form, or last at a process's temperature, isn't tested here. Each reactant and product is at its lowest found, in a cell of its own with the whole layer.", "the_layer_alone_in_rev-vdW-DF2": {"copies_by_their_bonds": {"Al to 4 Al": 4, "Al to 4 Al and 1 Ru": 4}, "contacts_of_bonding_length_between_copies": {"Al–Al": 12}}, "search": "The learned potential PET-MAD began 18 scans and 40 guesses with the bonds half made, and refined the lowest. DFT tried 3 of its lowest paths, and a lower one may exist. Moves between sites are taken to be faster than the step.", "known_errors": ["Against 15 barriers of small molecules on Ru, Rh, Ir and NiAl, derived from measurements (three are those of functionals that match molecular beams, one of them RPBE), the mean absolute error was 0.41 eV (46% of the mean size) in rev-vdW-DF2, 0.50 (55%) in r²SCAN+rVV10, 0.35 (39%) in optB88-vdW and 0.16 (18%) in RPBE. On average rev-vdW-DF2 put the 7 from the gas 0.56 eV (77%) too low, the 5 splittings on the surface 0.29 eV (31%) too low and the 3 recombinations 0.28 eV (22%) too high. In rev-vdW-DF2, 29 differences between them of over 0.2 eV (0.87 on average) were 58% off, and 86% had the right sign. So rev-vdW-DF2 missed our pass mark (0.2 eV and 25%, with differences under 50% off and 85% right in sign). RPBE met it. Trends between faces are barely tested. No measured case had a halogen, a precursor or a large ligand, or was on Mo or a silicide.", "That check is of clean faces. Among spectators only two values were checked, water's binding among O on Ru and CO's barrier to burning among O on Rh (with 0.44 of a layer, against the measured 0.5), and the mean absolute error was 0.18 eV (20% of the mean size) in rev-vdW-DF2, 0.33 (37%) in r²SCAN+rVV10, 0.18 (21%) in optB88-vdW and 0.27 (30%) in RPBE. These are too few for a pass.", "A lower arrangement may exist. A fragment that is no step's reactant has seldom had such a start.", "Of 161 random states and tops on covered faces, a search twice as long from another seed found one lower by over 0.1 eV for 29 (18%), by 1.12 eV at most, and only a higher one for 25. It found one for 1 of the 2 that had none.", "In 14 random cases with no spin in the narrower cells, VASP's r²SCAN+rVV10 gave the saddles' heights over their two ends within 0.008 eV of this program's on average (1.0% of their mean size), and 0.04 eV at worst."], "outcome": "The top is a saddle that was converged on DFT's forces, with a negative curvature along its mode. DFT relaxations from its two sides gave the structures before and after it. Those could stop at 0.05 eV/Å, so either may be a shelf and no true minimum.", "top_above_the_reactants_eV": {"covered": {"rev-vdW-DF2": 1.27, "r²SCAN+rVV10": 1.16, "optB88-vdW": 1.35, "RPBE": 1.56, "range": "0.40 eV, 30% of their mean size (0.19 eV without RPBE)"}, "clean": {"rev-vdW-DF2": 1.36, "r²SCAN+rVV10": 1.55, "optB88-vdW": 1.38, "RPBE": 1.59}}, "top_above_the_products_eV": {"covered": {"rev-vdW-DF2": 1.17, "r²SCAN+rVV10": 1.43, "optB88-vdW": 1.15, "RPBE": 1.17, "range": "0.28 eV, 23% of their mean size (0.28 eV without RPBE)"}, "clean": {"rev-vdW-DF2": 0.76, "r²SCAN+rVV10": 0.73, "optB88-vdW": 0.82, "RPBE": 0.86}}, "reaction_energy_eV": {"covered": {"rev-vdW-DF2": 0.1, "r²SCAN+rVV10": -0.28, "optB88-vdW": 0.2, "RPBE": 0.38, "range": "0.66 eV, 275% of their mean size (0.48 eV without RPBE)", "signs": "differ"}, "clean": {"rev-vdW-DF2": 0.61, "r²SCAN+rVV10": 0.82, "optB88-vdW": 0.56, "RPBE": 0.72}}, "rise_of_the_top_from_the_clean_face_eV": {"rev-vdW-DF2": -0.48, "r²SCAN+rVV10": -0.93, "optB88-vdW": -0.38, "RPBE": 0.1, "range": "1.03 eV, 218% of their mean size (0.55 eV without RPBE)", "signs": "differ, but only by RPBE's"}, "rates": {"about": "By transition-state theory, at kT/h over the highest in free energy of the top and the two sides, with no tunnelling, diffusion or count of equivalent paths. Where two fragments meet, a constant is per site, and is to be multiplied by both coverages. The adsorbate's atoms vibrate harmonically on a rigid slab, with imaginary modes and those under 50 cm⁻¹ raised to that, which understates the entropy of what is loosely bound. They leave out the layer's own vibrations and the entropy of its arrangements.", "°C": [200, 300, 400], "forward": {"rev-vdW-DF2_zero_point_change_to_the_top_eV": -0.19, "rev-vdW-DF2_prefactor_over_the_top_at_300_°C_per_s": "1.3e+12", "log10_rate_constant_per_s": {"rev-vdW-DF2": [0.6, 2.6, 4.1], "r²SCAN+rVV10": [1.8, 3.6, 4.9], "optB88-vdW": [-0.3, 1.9, 3.4], "RPBE": [-2.5, 0.1, 1.9], "range": [4.3, 3.5, 3.0], "range_without_RPBE": [2.1, 1.7, 1.5]}}, "backward": {"rev-vdW-DF2_zero_point_change_to_the_top_eV": -0.03, "rev-vdW-DF2_prefactor_over_the_top_at_300_°C_per_s": "5.4e+12", "log10_rate_constant_per_s": {"rev-vdW-DF2": [0.5, 2.7, 4.2], "r²SCAN+rVV10": [-2.3, 0.4, 2.2], "optB88-vdW": [0.7, 2.9, 4.4], "RPBE": [0.5, 2.7, 4.2], "range": [3.0, 2.5, 2.2], "range_without_RPBE": [3.0, 2.5, 2.2]}}}, "in_rev-vdW-DF2": {"apart": {"CH3CCHCCH2*": "C to 1 Al (×2); C to 2 Al", "CH2CCHCCH2*": "C to 1 Al (×2); C to 3 Al (×2); C to 2 Al", "H*": "H to 2 Al"}, "along_the_path": {"before": {"eV_against_the_top_on_the_structures_mesh": -1.09, "parting_C8–H9_Å": 1.11, "bonded": "C to 1 Al; C to 3 Al; C to 2 Al (×2)"}, "top": {"eV_against_the_top_on_the_structures_mesh": 0.0, "parting_C8–H9_Å": 1.62, "bonded": "C to 1 Al (×3); C to 2 Al; C to 3 Al; H to 2 Al"}, "after": {"eV_against_the_top_on_the_structures_mesh": -1.23, "parting_C8–H9_Å": 3.43, "bonded": "C to 1 Al (×2); C to 3 Al (×2); C to 2 Al; H to 2 Al"}}, "at_the_top": {"bonds_to_the_slab_Å": {"C1–Al(l)": [2.02], "C4–Al(l)": [1.98], "C4–Al(s)": [2.11], "C5–Al(l)": [1.97], "C7–Al(l)": [2.12, 2.49], "C7–Al(s)": [2.14], "C8–Al(l)": [2.48], "H9–Al(l)": [1.81], "H9–Al(s)": [1.98]}, "own_bonds_Å": {"C1–C4": 1.51, "C4–C5": 1.55, "C5–C7": 1.54, "C7–C8": 1.43}, "bader_charge_e": -4.29, "bader_charges_e": {"C1": -0.62, "C4": -1.21, "C5": -0.62, "C7": -1.12, "C8": -0.17}, "work_function_eV": {"the_layer_alone": 4.17, "with_it": 3.88}, "wavenumbers_cm-1": "953i 162 204 234 254 331 338 405 431 485 534 565 604 634 799 842 925 959 1002 1022 1040 1056 1079 1162 1184 1301 1380 1399 2856 2897 2911 2941 3018", "structure_Å": "C1 0.00 0.00 3.09; H2 0.05 0.49 4.08; H3 -0.04 -1.09 3.27; C4 -1.13 0.50 2.22; C5 -2.57 0.56 2.78; H6 -2.59 0.58 3.89; C7 -3.44 1.67 2.16; C8 -3.21 2.97 2.72; H9 -2.17 3.82 1.82; H10 -2.72 3.08 3.70; H11 -3.94 3.77 2.50; Al(l) 1.64 0.29 1.94; Al(s) -0.91 -0.06 0.19; Al(l) -1.13 2.37 1.54; Al(l) -3.22 -1.03 1.81; Al(s) -3.41 1.67 0.02; Al(l) -5.46 1.24 1.72; Al(s) -1.79 4.29 -0.06"}}, "run_times": ["a search for a fragment's layers with the learned potential PET-MAD (108 atoms): 731 s on 16 vCPUs (AMD EPYC).", "anneals by molecular dynamics, and relaxations with a learned potential, and not DFT (92 atoms): 118 s on one shared H100.", "relaxations with a learned potential, and not DFT (92 atoms): 1 s on one shared H100.", "rev-vdW-DF2 relaxation of a slab in our DFT code, 5 runs (92 atoms): 37 to 94 s each on 16 vCPUs (AMD EPYC, Intel Xeon).", "rev-vdW-DF2 single point on a slab in our DFT code, with a search for lower electronic states, 3 runs (92 to 103 atoms): 49 to 240 s each on 16 vCPUs (AMD EPYC, Intel Xeon).", "a search for a fragment's poses with the learned potential PET-MAD (103 atoms): 616 s on 16 vCPUs (Intel Xeon).", "a search for a step's saddles with the learned potential PET-MAD (103 atoms): 740 s on 16 vCPUs (Intel Xeon).", "rev-vdW-DF2 search for a saddle and its ends in our DFT code, with the learned potential PET-MAD choosing the steps (103 atoms): 1,079 s on 16 vCPUs (Intel Xeon).", "r²SCAN+rVV10 single point on a slab in our DFT code, with a search for lower electronic states, 2 runs (92 to 103 atoms): 125 to 183 s each on 16 vCPUs (AMD EPYC).", "optB88-vdW single point on a slab in our DFT code, with a search for lower electronic states, 2 runs (92 to 103 atoms): 44 to 157 s each on 16 vCPUs (AMD EPYC, Intel Xeon).", "RPBE single point on a slab in our DFT code, with a search for lower electronic states, 2 runs (92 to 103 atoms): 28 to 79 s each on 16 vCPUs (AMD EPYC, Intel Xeon).", "rev-vdW-DF2 force constants of an adsorbate by finite differences in our DFT code, 2 runs (103 atoms): 379 to 844 s each on 16 vCPUs (AMD EPYC, Intel Xeon)."]}